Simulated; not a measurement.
{"formula": "Ca2PtSnO6", "space_group": "P2_1/c", "property": "point defect", "of": {"defect": "Pt on Ca's site"}, "method": {"name": "DD-RSH-CAM supercell at one k-point, with the atoms held where r²SCAN left them after a search in PBEsol, and corrected for its size", "program": "VASP 6.6.1, with our DFT code for the band gap and the permittivities, and pydefect 0.10.1 for the correction"}, "notes": ["Charges from +4 to 0 were calculated, in a supercell of 80 atoms whose images lie 10.9 Å apart. There, at one mean-value k-point, away from Γ, VASP relaxed 19 defect structures with PBEsol, and then, with r²SCAN, the best at each charge that the defect held. A relaxation stops, often at its first step in the second functional, once it is predicted to gain under 4 meV more in the first or 8 meV in the second, and that gain is counted. One that runs out of steps may have up to 50 meV left. The size correction (after Kumagai and Oba) uses a static permittivity of 12.8 to 15.7 by axis.", "Only the nearest neighbours are listed, so longer bonds may be left out.", "The remaining notes are on the crystal's structure and ground state.", "In our tests on compounds of Rh, Ir, Pd, Pt or Au with oxygen or a halogen, the gap in r²SCAN was typically 30 to 50% narrower than HSE06's, which may itself be too wide."], "caution": "Some of these results are doubtful; see the notes after them.", "structure": {"cell": {"a": 5.456, "b": 5.64, "c": 9.451, "beta": 124.56}, "sites": [["Ca", "4e", 0.2319, 0.0589, 0.7487], ["Pt", "2a", 0, 0, 0], ["Sn", "2d", 0.5, 0, 0.5], ["O", "4e", 0.1398, 0.2014, 0.4462], ["O", "4e", 0.245, 0.6999, 0.4441], ["O", "4e", 0.3537, 0.0382, 0.2471]], "relaxed_in": "r²SCAN", "starting_structure": "a calculated one from the Alexandria database"}, "values": {"host_band_gap_eV": 3.7, "stable_charges": [2, 1, 0], "further_charges_may_be_stable": true, "transition_levels": [{"charges": "+2/+1", "above_valence_band_eV": 1.35, "below_conduction_band_eV": 2.35}, {"charges": "+1/0", "above_valence_band_eV": 1.98, "below_conduction_band_eV": 1.72}]}, "ground_state": {"method": "r²SCAN", "program": "our DFT code", "energy_above_hull_meV_per_atom": 37, "magnetic_order": "none"}, "notes_on_the_results": {"notes": ["VASP then ran DD-RSH-CAM on three of the defect's structures and on the perfect cell, with the atoms held. Those are the states that were stable in r²SCAN or might become so, with any other spin that lay lowest in PBEsol but that neither of the two could hold, and the hybrid hasn't tested any other charge. The valence-band top is the perfect cell's highest level, moved by r²SCAN's step from its k-point to the true top, and the gap of 3.7 eV is DD-RSH-CAM's by our DFT code. These values leave out spin–orbit coupling, which narrows the ground state's gap by 0.09 eV. DD-RSH-CAM's share of exact exchange falls from 100% at short range to 18% at long range, which is the inverse of the crystal's electronic permittivity, and is half way between at 0.3 Å. Where a band edge is made of d levels whose shell isn't full, DD-RSH-CAM's gap can be far too wide: by 1 to 3 eV in the monoxides from MnO to NiO (Liu et al., 2020, J. Phys.: Condens. Matter 32, 015502). In our tests it is 0.7 eV too wide in TiO₂, whose shell is empty, and in LiCoO₂, whose cobalt has no moment, it is 6.5 eV where HSE06 gives 4.2.", "As the Fermi level rises through the gap, the defect's charge goes from +2 to +1, then 0. (+2/+1) lies 1.35 eV above the valence-band top and 2.35 eV below the conduction-band bottom. (+1/0) lies 1.98 eV above the valence-band top and 1.72 eV below the conduction-band bottom. No negative state was found to be stable in the gap.", "Counting from the valence-band top, the study from r²SCAN's energies, in HSE06's gap of 2.8 eV, has (+2/+1) at 1.07 eV; (+1/0) at 1.48 eV. That puts (+2/+1) 1.68 eV and (+1/0) 1.28 eV below HSE06's conduction-band bottom.", "At a charge of +2, it has 6 O at 2.04 to 2.22 Å, where Ca had 8 O at 2.30 to 2.79 Å (of which 2 O are now 3.15 to 3.30 Å away), and lies 0.4 Å off the site. At a charge of +1, with one unpaired electron and 65% of the atoms' spin on one Pt, it has 5 O at 2.06 to 2.38 Å, where Ca had 8 O at 2.30 to 2.79 Å (of which 3 O are now 2.59 to 3.30 Å away), and lies 0.5 Å off the site. At a charge of 0, it has 5 O at 2.04 to 2.77 Å, where Ca had 8 O at 2.30 to 2.79 Å (of which 3 O are now 2.82 to 3.29 Å away), and lies 0.5 Å off the site.", "At a charge of +2, DD-RSH-CAM leaves a force of 1.3 eV/Å, net of any in the perfect cell, on an atom, so that state might gain up to some tenths of an eV by relaxing.", "Where Pt has a partly filled d or f shell, its levels are less sure, since its structures and spins come from semilocal functionals, and a hybrid too can misplace such a shell. No run was made at a negative charge, since the search stops where PBEsol shows no level of the defect's own for more electrons, so such a state isn't ruled out."], "on_the_method": {"known_error": "This sort of defect wasn't checked systematically, but donors' levels deeper than 0.1 eV were 0.4 eV from measured ones on average, and anion vacancies' 0.2 eV."}}, "run_times": {"this_property": ["Our DFT code, r²SCAN DFPT permittivity and Born charges with their ground state (20 atoms, 72 k-points, further k-points of its own for the field's response): 52 s on 16 vCPUs (Intel Xeon).", "Our DFT code, RPA@r²SCAN dielectric matrix at one q-point with its ground state (20 atoms, 2 k-points, 999 empty bands, 150 eV screening cutoff): 11 s on 16 vCPUs (AMD EPYC).", "Our DFT code, DD-RSH-CAM single point (20 atoms, 40 k-points): 1.8 min on 16 vCPUs (Intel Xeon).", "Our DFT code, DD-RSH-CAM's screened stand-in single point with band energies (20 atoms, 40 k-points, bands at 2 k-points): 2.1 min on 16 vCPUs (AMD EPYC).", "Our DFT code, r²SCAN single point (20 atoms, 36 k-points): 11 s on 4 vCPUs (AMD EPYC).", "Our DFT code, HSE06 single point with band energies (20 atoms, 40 k-points, bands at 2 k-points): 87 s on 16 vCPUs (AMD EPYC).", "Our DFT code, r²SCAN single point with band energies (20 atoms, 72 k-points, bands at 4 k-points): 14 s on 4 vCPUs (AMD EPYC).", "Our DFT code, r²SCAN DFPT Γ-point phonons, permittivity and Born charges with their ground state (20 atoms, 72 k-points, further k-points of its own for the field's response): 91 s on 16 vCPUs (AMD EPYC).", "pydefect, finite-size charge corrections, 17 runs: 2 to 3 s each on 4 vCPUs (AMD EPYC), summing to 40 s.", "Its runs, timed or not, include those on the perfect crystal, and the semilocal search for the defect's structures."]}}